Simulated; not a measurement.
{"formula": "BaYAgS3", "space_group": "P2_1/m", "property": "Bader charges", "method": {"name": "r²SCAN+rVV10, with Bader's analysis of the density", "program": "our DFT code", "known_error": "In our tests on over 100 crystals, our DFT code's and VASP's mean charges of an element differed by 0.01 e in the median, and by about 0.3 e at most, in perchlorates, where our DFT code's match a calculation with all the electrons."}, "notes": ["Sites are numbered by element in the order of the structure's list, and are given only where an element's atoms differ by 0.05 e or more.", "A Bader charge is not an oxidation state: in a salt it's usually smaller, and in an alloy it also counts how the atoms share the space.", "Our own script averages the atoms' charges, and gives any maximum of the density on a bond between two like atoms of a non-metal or metalloid to those atoms.", "The remaining notes are on the crystal's structure and ground state.", "r²SCAN+rVV10 puts Cu's and Ag's filled d levels too high, so such a compound's gap is typically 0.6 to 1.1 eV too narrow, and can close."], "caution": "The crystal's structure or ground state is in some doubt; see the notes after the results.", "values": {"mean_charges_e": {"Ag": 0.24, "Ba": 1.49, "Y": 2.02, "S": -1.25}, "charges_of_unlike_sites_e": {"S1": -1.28, "S2": -1.4, "S3": -1.07}, "mean_basin_volumes_Å3": {"Ag": 18.4, "Ba": 26.5, "Y": 14.4, "S": 30.0}}, "structure": {"cell": {"a": 8.343, "b": 4.09, "c": 9.112, "beta": 106.06}, "sites": [["Ag", "2e", 0.0909, 0.25, 0.0912], ["Ba", "2e", 0.2081, 0.25, 0.7468], ["Y", "2e", 0.6768, 0.25, 0.6582], ["S", "2e", 0.1078, 0.25, 0.3718], ["S", "2e", 0.5486, 0.25, 0.3469], ["S", "2e", 0.7505, 0.25, 0.9719]], "relaxed_in": "r²SCAN+rVV10", "starting_structure": "a calculated one from the Open Quantum Materials Database"}, "ground_state": {"method": "r²SCAN+rVV10", "program": "our DFT code", "energy_above_hull_meV_per_atom": 15, "magnetic_order": "none"}, "notes_on_the_results": {"notes": ["The remaining notes are on the crystal's structure and ground state.", "The crystal lies 15 meV per atom above another structure of this formula, one from OQMD in space group Cmcm."]}, "run_times": {"this_property": ["Our DFT code, r²SCAN+rVV10 single point with Bader charges (12 atoms, 144 k-points): 10 s on 16 vCPUs (AMD EPYC)."]}}